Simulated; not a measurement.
{"formula": "YOF", "space_group": "Pnma", "property": "point defect", "of": {"defect": "O on F's site"}, "method": {"name": "r²SCAN supercell at one k-point, searched from several starting structures in PBEsol, relaxed in VASP, given its energies by single points in our DFT code, corrected for its size, and set against HSE06's band edges", "program": "VASP 6.6.1 for the supercells' structures, with our DFT code for their energies, our DFT code for the band edges and the permittivity, and pydefect 0.10.1 for the correction", "known_error": "This sort of defect wasn't checked systematically, but donors' levels deeper than 0.1 eV were 0.4 eV from measured ones on average, and anion vacancies' 0.6 eV; formation energies were 0.5 eV off for Schottky and Frenkel pairs, nearly all in halides, and a like calculation of neutral oxygen vacancies was 0.8 eV off. All those tests but the oxygen vacancies' had VASP's energies for the supercells, and not our DFT code's. The cells weren't relaxed again in our DFT code, which would usually change the energies only slightly. A capture's relaxation and emission peak are more sensitive to that."}, "notes": ["Charges from +1 to −1 were calculated, in a supercell of 96 atoms whose images lie 11.0 Å apart. There, at one mean-value k-point, away from Γ, VASP relaxed ten defect structures with PBEsol, and then, with r²SCAN, the best at each charge that the defect held. A relaxation stops, often at its first step in the second functional, once it is predicted to gain under 4 meV more in the first or 8 meV in the second, and that gain is counted. One that runs out of steps may have up to 50 meV left. The size correction (after Kumagai and Oba) uses a static permittivity of 8.4 to 13.8 by axis.", "The remaining notes are on the crystal's structure and ground state.", "The gap in r²SCAN is typically 20 to 30% too narrow, by our tests."], "caution": "Some of these results are doubtful; see the notes after them.", "structure": {"cell": {"a": 10.961, "b": 3.697, "c": 4.064}, "sites": [["Y", "4c", 0.1014, 0.25, 0.2467], ["O", "4c", 0.0165, 0.25, 0.7449], ["F", "4c", 0.2736, 0.25, 0.5884]], "relaxed_in": "r²SCAN", "starting_structure": "a calculated one from the Alexandria database"}, "values": {"host_band_gap_eV": 6.66, "stable_charges": null, "transition_levels": [{"charges": "0/-1", "above_valence_band_eV": null, "below_conduction_band_eV": null}], "formation_energy_with_fermi_level_at_valence_band_top_eV": {"0": 1.49, "-1": 2.79}, "formation_energy_with_fermi_level_in_mid_gap_eV": -0.53, "growth_for_these_energies": {"favours_the_defect": "most", "chemical_potentials_from_elements_at_0_K_eV": {"O": -1.1, "F": -3.44}, "in_equilibrium_with": ["O₂ gas at 1000 K and 1 bar", "solid Y₂O₃ from the Materials Project"]}, "opposite_growth": {"chemical_potentials_from_elements_at_0_K_eV": {"O": -6.51, "F": -6.06}, "in_equilibrium_with": ["elemental Y", "solid Y₃O₂F₅ (structure by analogy)"], "adds_to_formation_energy_eV": 2.79}, "unpaired_electrons": {"0": 1, "-1": 0}, "capture_of_a_carrier": {"charge_before": 0, "captures": "electron", "zero_phonon_line_eV": 5.35, "relaxation_energy_eV": null, "mean_phonon_energy_meV": null, "huang_rhys_factor": null, "classical_barrier_to_nonradiative_capture_eV": null, "emission_peak_if_radiative_eV": null, "emission_width_at_300_K_eV": null}}, "ground_state": {"method": "r²SCAN", "program": "our DFT code", "energy_above_hull_meV_per_atom": 19, "magnetic_order": "none"}, "notes_on_the_results": {"notes": ["Aligned by the mean electrostatic potential, HSE06's valence-band top lies 0.73 eV below r²SCAN's, and its conduction-band bottom 0.32 eV above r²SCAN's, whose gap is 5.61 eV with the supercell's settings. Unless it is said below, a deep level stays put while those edges move, so its depth changes by that edge's shift.", "The formation energies and levels are from single points in our DFT code with r²SCAN, at the same k-point, on the structures that VASP relaxed: the perfect cell's and the defect's at charges of +1, 0 and −1. The elements' energies are our DFT code's too, as the chemical potentials are. The structures, the spins, the orbitals that decide which states count and the relaxation that follows a capture are VASP's. So are r²SCAN's own gap and band edges above, and the energy by which the perfect crystal traps a carrier, which therefore compares only roughly with the energies here.", "At a charge of −1, it has 3 Y at 2.25 Å, 4 F at 2.82 to 2.94 Å and 1 O at 2.83 Å, where F had 3 Y at 2.34 to 2.39 Å, 1 O at 2.75 Å and 4 F at 2.80 Å. At a charge of 0, with one unpaired electron and 75% of the atoms' spin on one O, it has 3 Y at 2.36 to 2.41 Å, 2 O at 2.72 to 2.77 Å and 4 F at 2.81 to 2.87 Å, where F had 3 Y at 2.34 to 2.39 Å, 2 O at 2.75 to 2.89 Å and 4 F at 2.80 Å.", "At a charge of 0 the defect can capture an electron from the conduction-band bottom, which frees 5.35 eV. The energy that the atoms then give to phonons is too sensitive to the small forces that were left on the initial structure, so it isn't given, and nor is what follows from it. Any error in HSE06's gap passes into these energies. The electron is taken from its band's edge, though by this method it first traps itself in this crystal, by 0.69 eV, which would lower the zero-phonon line by as much.", "F₂ and O₂ are taken as no richer than at 1000 K and 1 bar, and all else is at 0 K. With the Fermi level less than 3.86 eV below the conduction-band bottom its energy is below zero, so it would form until it had pushed the Fermi level back.", "Only the nearest neighbours are listed, so longer bonds may be left out. HSE06 often makes so wide a gap too narrow, by a few tenths of an eV or, in the widest, by over 2 eV, so levels may lie further from one edge or both than is given, and one just inside the true gap may be missed. The edges' error also passes into the formation energies of charged states, and of those with a shallow or localised carrier.", "At a charge of +1 this O may be lower if it bonds to a chalcogen atom of the host's, which the search didn't try at that charge. So the values that this is likeliest to change aren't given, and the others are for the structures that were found.", "The remaining notes are on the crystal's structure and ground state.", "The crystal lies 19 meV per atom above another structure of this formula, a measured one (COD 2106385) in space group R-3m."]}, "run_times": {"this_property": ["Our DFT code, r²SCAN single point (12 atoms, 60 k-points): 7 s on 4 vCPUs (AMD EPYC).", "Our DFT code, HSE06 single point (12 atoms, 36 k-points): 25 s on 16 vCPUs (AMD EPYC).", "Our DFT code, r²SCAN single point with band energies (12 atoms, 120 k-points, bands at 4 k-points): 13 s on 4 vCPUs (AMD EPYC).", "Our DFT code, r²SCAN DFPT Γ-point phonons, permittivity and Born charges with their ground state (12 atoms, 60 k-points, further k-points of its own for the field's response): 19 s on 16 vCPUs (AMD EPYC).", "pydefect, finite-size charge corrections, 11 runs: 2 to 3 s each on 4 vCPUs (AMD EPYC), summing to 25 s.", "Our DFT code, r²SCAN single point, 4 runs (96 atoms, 1 k-point): from 34 s to 2.9 min (spin-polarised) on 4 vCPUs (Intel Xeon), summing to 5.0 min.", "Its runs, timed or not, include those on the perfect crystal, and any on an element, but not those behind its hull of competing phases."]}}